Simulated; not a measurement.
{"formula": "ZnSiAs2", "space_group": "I-42d", "property": "effective masses", "method": {"name": "r²SCAN without spin–orbit coupling or phonons, as the bare bands' conductivity masses, averaged over each edge's carriers at 300 K", "program": "The DFT code and BoltzTraP2 26.3.1", "known_error": "In our tests against HSE06 with spin–orbit coupling, r²SCAN's mean masses were 8% off for the electrons of 12 semiconductors and 13% off for the holes of nine, which were mostly too light."}, "notes": ["A carrier's mass is the harmonic mean over directions.", "The distance to the next band is the least at one k-point, among the states within 0.1 eV of the edge.", "The remaining notes are on the crystal's structure and ground state.", "The gap in r²SCAN is typically 20 to 30% too narrow, by our tests."], "values": {"electron_mass_mₑ": 0.35, "electron_masses_by_direction_mₑ": {"in the ab plane": 0.31, "along c": 0.5}, "electron_density_of_states_mass_mₑ": 0.65, "effective_density_of_conduction_states_at_300_K_per_cm3": 1.3e+19, "conduction_bottom_at": "Γ", "distance_to_the_next_conduction_band_eV": 0.14, "hole_mass_mₑ": 0.35, "hole_masses_by_direction_mₑ": {"in the ab plane": 0.4, "along c": 0.29}, "hole_density_of_states_mass_mₑ": 0.4, "effective_density_of_valence_states_at_300_K_per_cm3": 6.4e+18, "valence_top_at": "Γ", "distance_to_the_next_valence_band_eV": 0.06}, "structure": {"cell": {"a": 5.606, "c": 10.926}, "sites": [["Zn", "4a", 0, 0, 0], ["Si", "4b", 0, 0, 0.5], ["As", "8d", 0.2628, 0.25, 0.125]], "relaxed_in": "r²SCAN", "starting_structure": "a calculated one from the Materials Project"}, "ground_state": {"method": "r²SCAN", "program": "dft", "energy_above_hull_meV_per_atom": 0, "magnetic_order": "none"}, "run_times": {"this_property": ["r²SCAN single point with band energies (8 atoms, 75 k-points, bands at 38 k-points): 7 s on 4 vCPUs (AMD EPYC).", "r²SCAN single point with band energies, 5 runs (8 atoms, 75 k-points): from 9 s (bands at 253 k-points) to 23 s (bands at 320 k-points) on 16 vCPUs, summing to 84 s.", "BoltzTraP2, band interpolation and Boltzmann transport (8 atoms, 7 bands, 697 irreducible k-points): 29 s on 4 vCPUs (AMD EPYC).", "Together these used 25 vCPU-minutes."]}}